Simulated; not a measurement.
{"property": "binding of a point defect to a dislocation", "host": "GaP", "host_structure": "zinc-blende", "dislocation": "Lomer edge dislocation", "burgers_vector": "1/2⟨110⟩, 3.86 Å long", "line": "⟨110⟩", "glide_plane": "{001}", "core": "Ga core", "form": "5/7 ring (rings as seen along the line)", "defect": "interstitial Zn", "series": ["Interstitials at the Lomer edge dislocation (Ga core) in GaP, by defect", "Interstitial Zn at the dislocations of GaP, by dislocation"], "definition": "The defect's energy in the perfect crystal less that at its best place found at the core, each over the same cell without it, so that a positive value means attraction. The defect is defined by the atoms added and removed, and may take any shape. The main value has the Fermi level at the middle of each method's own gap, and on each side the charge that HSE06 makes stable there, among those found. The cores' own bands keep their filling.", "cell": "A periodic cell of 560 atoms, 15.4 Å long along the line, has two straight dislocations of opposite sign. Each lies 19 Å from the nearest other, and the cell was strained to cancel its mean stress, except along the line. The two cores are chemically unlike, and can carry opposite charges, which shifts each one's electrostatic potential. One dislocation takes the defect.", "method": "Plane-wave PAW DFT in our DFT code, at 0 K, with no vibrations or spin–orbit coupling. Every run has a cutoff of 330 eV (the middle of its fade, and below the program's default for many elements) and Gaussian smearing of 0.01 eV. r²SCAN relaxed the structures, at its own lattice. The values in HSE06 and a dielectric-dependent r²SCAN hybrid (10.7% exact exchange, which is 1/ε∞ in r²SCAN) are single points on those. Each supercell's energy follows our DFT code's search for lower electronic states, magnetic ones included. The reference is a perfect supercell of 576 atoms with the same length along the line. Forces are under 0.02 eV/Å, at the k-point (¼, ¼, ¼). Charged cells have Kumagai and Oba's correction, with r²SCAN's static permittivity (a mean of 11.4), and the two cells are aligned by the potential at the atoms farthest from the cores. A charge counts only where our own test finds its carriers bound to the defect, and not spread through the cell or along a core. A carrier that only a hybrid's own relaxation would trap is missed.", "search": "At the core the learned potential PET-MAD made 93 relaxations, from unlike hollows and other places and from random leaps. At each charge of the main search another learned potential relaxed 73 starts. In 104 more in all, the interstitial had changed places with a near atom. DFT relaxed 19 structures: the lowest of those, and at other charges its own lowest and some with a bond opened. The perfect crystal was searched likewise, with 10 in DFT.", "known_errors": "This kind of calculation missed its small check against measurements. In Si, r²SCAN binds neutral O 44% and neutral B 90% more strongly than measured, and neutral Au 53% more weakly, though measurements average over sites. A weaker check of sites, mostly against images of nitride alloys, passed with 9 of 10: in eight cases in GaN, AlN and diamond (four from one experiment) r²SCAN puts the solute on the observed side of the core, as its size alone would, and in GaN it picks the dislocation that gathers more Al, but not the one that gathers more Mg. Binding energies in other hosts, and the charge levels, are unchecked. In 15 repeats, a cell with 1.8 times the atoms changed r²SCAN's binding by 0.025 eV (3%) on average, and by up to 0.08 eV (20%) for a charged dopant in GaAs. In 5, a longer line changed it by 0.016 eV (1%) on average. In 29 random cases, two searches from different seeds, one twice as wide and neither with exchanges of atoms, gave main values within 0.05 eV in 25. For a vacancy and an interstitial in SiC they differed by 0.6 and 0.7 eV (19 and 66%). In 6 cases the energy at some charge differed by over 0.1 eV, so the other charges and the levels are less sure. On 67 bindings in 14 semiconductors, r²SCAN in VASP differed by 0.024 eV (2%) on average, and at most by 0.18 eV (43%), for Cu in InP. That leaves out five in which VASP ended in another spin state, and those in which it gave no value. In 58 tests of r²SCAN, PBEsol and RPBE on small cells, these settings gave forces within 0.5% of those at 600 eV with the default cores.", "doubts": ["Some of these results are doubtful; see the notes after them."], "charge": {"at_the_core": 0, "in_the_perfect_crystal": 2}, "binding_energy_eV": {"r²SCAN": 2.06, "HSE06": 1.88, "dielectric-dependent r²SCAN hybrid": 1.99}, "by_charge": {"+2": {"r²SCAN at the core": "2 P + 2 Ga at 2.38–2.89 Å, 0.0 μB", "r²SCAN in the perfect crystal": "4 P + 6 Ga at 2.40–2.85 Å, 0.0 μB", "binding_eV": {"r²SCAN": 1.74, "HSE06": 1.77}}, "+1": {"r²SCAN at the core": "1 P + 3 Ga at 2.38–2.96 Å, 1.0 μB", "r²SCAN in the perfect crystal": "4 P + 6 Ga at 2.41–2.83 Å, 1.0 μB", "binding_eV": {"r²SCAN": 1.87, "HSE06": 1.96}}, "0": {"r²SCAN at the core": "3 P + 1 Ga at 2.27–2.72 Å, 0.0 μB", "r²SCAN in the perfect crystal": "4 P + 1 Ga at 2.23–2.52 Å, 0.0 μB", "binding_eV": {"r²SCAN": 2.12, "HSE06": 2.17}}, "−2": {"r²SCAN at the core": "leaves electrons in a band", "r²SCAN in the perfect crystal": "leaves electrons in a band"}}, "charge_levels": {"about": "Transitions between the charges that count, in eV above the perfect crystal's valence edge, so with no shallow, hydrogen-like ones. HSE06 has only the charges that r²SCAN makes stable, or nearly so, in or near its gap, at the core or in the crystal. The core's are given only within the window in which the clean core stays neutral, as judged by the clean array's bands and by opening a bond to trap two carriers.", "r²SCAN": {"crystal's_gap": 1.85, "in_the_perfect_crystal": {"+2/0": 0.95}, "window": [0.34, 1.14], "at_the_core": {"+2/0": 0.76}, "binding_eV_with_the_Fermi_level_at_the_window's_ends": [1.74, 2.12]}, "HSE06": {"crystal's_gap": 2.23, "in_the_perfect_crystal": {"+2/0": 1.26}, "window": [0.5, 1.59], "at_the_core": {"+2/0": 1.06}, "binding_eV_with_the_Fermi_level_at_the_window's_ends": [1.77, 2.17]}}, "by_place": {"about": "r²SCAN's binding at each unlike place that it relaxed, with the charge +2 there and in the perfect crystal. ", "columns": ["x from the core's middle (Å)", "y", "the clean site's volume (% over the crystal's)", "nearest atoms", "binding (eV)"], "rows": [[-0.2, 0.3, 9.1, "2 P + 2 Ga at 2.38–2.89 Å", 1.74], [0.0, 0.5, 10.1, "4 P + 2 Ga at 2.59–2.97 Å", 1.7], [3.0, 1.1, 7.9, "3 P at 2.25–2.29 Å"], [4.5, 1.0, 2.9, "4 P + 2 Ga at 2.26–2.81 Å"], [-2.1, 3.9, 10.5, "4 P + 5 Ga at 2.34–2.91 Å"]]}, "structures_in_r²SCAN": {"about": "Of the main states. Atoms are given in Å from the guest, with z along the line, and at the core y normal to {001}. The crystal's nearest neighbours are 2.36 Å apart. An interstitial's clean site is the six nearest atoms of the clean cell. A Löwdin charge depends on its basis, and suits only a comparison of the two places.", "clean_core": {"period_ang": 3.86, "in_7.71_ang_of_line": {"rings_of_3_4_5_or_7_atoms": {"5": 4, "7": 4}, "atoms_without_their_four_usual_neighbours": {"Ga bonded to 1 Ga and 3 P": 4}}, "shortest_and_longest_bonds_ang": {"Ga–P": [2.27, 2.62], "Ga–Ga": [2.42, 2.42]}, "least_and_greatest_bond_angle_deg": [99, 133]}, "at_the_core": {"ang_from_the_core's_middle": 3.2, "side": "away from the extra half-plane (stretched)", "clean_site's_Voronoi_volume_percent_over_the_crystal's": 7.9, "nearest_atoms": "3 P + 1 Ga at 2.27–2.72 Å", "host_atoms_that_moved_over_0.3_bonds": 1, "Lowdin_charge_e": 1.27, "moment_added_to_the_cell_muB": 0.0, "atoms": ["Zn 0.00 0.00 0.00", "P 1.34 1.83 0.00", "P -0.15 -1.12 -2.00", "P -0.15 -1.12 2.00", "Ga -2.58 -0.85 0.01", "Ga 3.38 0.48 0.00", "Ga 1.92 -2.40 1.97", "Ga 1.92 -2.40 -1.97", "P -3.40 1.59 0.01", "Ga 1.04 3.16 -1.92", "Ga -1.77 -2.79 -1.97", "Ga 1.04 3.16 1.93", "Ga -1.77 -2.79 1.98", "Ga -0.64 0.27 -3.86", "Ga -0.64 0.27 3.86", "P -1.27 -3.98 0.00"]}, "in_the_perfect_crystal": {"nearest_atoms": "4 P + 6 Ga at 2.40–2.85 Å", "host_atoms_that_moved_over_0.3_bonds": 0, "Lowdin_charge_e": 1.44, "moment_added_to_the_cell_muB": 0.0, "charge_correction_eV": 0.26, "atoms": ["Zn 0.00 0.00 0.00", "P 2.26 0.80 0.00", "P 0.00 -2.40 0.00", "P -1.14 0.80 -1.96", "P -1.14 0.80 1.96", "Ga 1.16 1.64 -2.01", "Ga 2.32 -1.64 0.00", "Ga 1.16 1.65 2.01", "Ga -1.17 -1.64 -2.01", "Ga -1.17 -1.64 2.01", "Ga -2.33 1.65 0.00"]}}, "notes_on_the_results": {"doubts": ["So whatever happens over about 5 Å from a core may owe more to the cell than to a lone dislocation."]}, "run_times": ["r²SCAN relaxation of the host alone in the dipole's cell, with a search for lower electronic states, in our DFT code (560 atoms): 37 s on one H200.", "a search of a defect's sites and shapes, with the learned potential PET-MAD, 2 runs (560 to 576 atoms): 224 to 641 s each on 16 vCPUs (AMD EPYC, Intel Xeon).", "r²SCAN relaxation of the defect in the dipole's cell, with a search for lower electronic states, in our DFT code, 19 runs (561 atoms): 41 to 129 s each on one H100.", "relaxations with a learned potential, and not DFT, 12 runs (561 to 577 atoms): 4 to 16 s each on one shared H100.", "r²SCAN relaxation of the host after the guest has left, in the dipole's cell, with a search for lower electronic states, in our DFT code, 3 runs (560 atoms): 44 to 65 s each on one H100.", "HSE06 single point of the defect in the dipole's cell, with a search for lower electronic states, in our DFT code, 3 runs (561 atoms): 84 to 97 s each on one H100.", "HSE06 single point of the host alone in the dipole's cell, with a search for lower electronic states, in our DFT code (560 atoms): 84 s on one H200.", "r²SCAN relaxation of carriers that the clean core traps, in the dipole's cell, with a search for lower electronic states, in our DFT code (560 atoms): 41 s on one H200.", "HSE06 single point of carriers that the clean core traps, in the dipole's cell, with a search for lower electronic states, in our DFT code (560 atoms): 81 s on one H100.", "r²SCAN relaxation of carriers that the clean core traps, in the dipole's cell, with a search for lower electronic states, in our DFT code (560 atoms): 63 s on one H100.", "dielectric-dependent r²SCAN hybrid single point of the defect in the dipole's cell, with a search for lower electronic states, in our DFT code (561 atoms): 112 s on one H100.", "dielectric-dependent r²SCAN hybrid single point of the host alone in the dipole's cell, with a search for lower electronic states, in our DFT code (560 atoms): 104 s on one H200.", "r²SCAN relaxation of the host alone in the perfect supercell, with a search for lower electronic states, in our DFT code (576 atoms): 35 s on one H200.", "r²SCAN relaxation of the defect in the perfect supercell, with a search for lower electronic states, in our DFT code, 10 runs (577 atoms): 41 to 66 s each on one H100.", "HSE06 single point of the defect in the perfect supercell, with a search for lower electronic states, in our DFT code, 3 runs (577 atoms): 89 to 97 s each on one H100.", "HSE06 single point of the host alone in the perfect supercell, with a search for lower electronic states, in our DFT code (576 atoms): 79 s on one H200.", "dielectric-dependent r²SCAN hybrid single point of the defect in the perfect supercell, with a search for lower electronic states, in our DFT code (577 atoms): 120 s on one H100.", "dielectric-dependent r²SCAN hybrid single point of the host alone in the perfect supercell, with a search for lower electronic states, in our DFT code (576 atoms): 112 s on one H200."]}